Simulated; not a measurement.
{"formula": "CsYHgSe3", "space_group": "Cmcm", "property": "Bader charges", "method": {"name": "r²SCAN+rVV10, with Bader's analysis of the density", "program": "our DFT code", "known_error": "In our tests on over 100 crystals, our DFT code's and VASP's mean charges of an element differed by 0.01 e in the median, and by about 0.3 e at most, in perchlorates, where our DFT code's match a calculation with all the electrons."}, "notes": ["Sites are numbered by element in the order of the structure's list, and are given only where an element's atoms differ by 0.05 e or more.", "A Bader charge is not an oxidation state: in a salt it's usually smaller, and in an alloy it also counts how the atoms share the space.", "Our own script averages the atoms' charges, and gives any maximum of the density on a bond between two like atoms of a non-metal or metalloid to those atoms.", "The values leave out spin–orbit coupling.", "The remaining notes are on the crystal's structure and ground state.", "The gap in r²SCAN+rVV10 is typically 20 to 30% too narrow, by our tests."], "values": {"mean_charges_e": {"Cs": 0.81, "Y": 1.98, "Hg": 0.23, "Se": -1.01}, "charges_of_unlike_sites_e": {"Se1": -0.97, "Se2": -1.03}, "mean_basin_volumes_Å3": {"Cs": 37.4, "Y": 15.3, "Hg": 24.1, "Se": 36.2}}, "structure": {"cell": {"a": 4.237, "b": 15.836, "c": 11.044}, "sites": [["Cs", "4c", 0, 0.2563, 0.25], ["Y", "4a", 0, 0, 0], ["Hg", "4c", 0, 0.549, 0.25], ["Se", "4c", 0, 0.9401, 0.25], ["Se", "8f", 0, 0.3777, 0.5401]], "relaxed_in": "r²SCAN+rVV10", "starting_structure": "a measured one from the Crystallography Open Database"}, "ground_state": {"method": "r²SCAN+rVV10", "program": "our DFT code", "energy_above_hull_meV_per_atom": 0, "magnetic_order": "none"}, "run_times": {"this_property": ["Our DFT code, r²SCAN+rVV10 single point with Bader charges (12 atoms, 120 k-points): 39 s on 4 vCPUs (AMD EPYC)."]}}